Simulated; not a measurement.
{"reaction": "GaCl2(OPh) → GaCl2 + OPh", "what": "Loss of OPh from dichloro(phenoxo)gallium as a radical, in the gas", "ligands": {"OPh": "phenoxo"}, "about": "Each species is calculated as one uncharged molecule in vacuum, in its lowest form found, whatever its form in a real solid, liquid or vapour. Molecules are chosen to fill series, and some have never been made.", "series": ["Loss of OPh from MCl2(OPh) as a radical, in the gas", "Loss of X from GaCl2X as a radical, in the gas"], "method": {"program": "The DFT code, in Gaussian basis sets, with all electrons and scalar relativity (X2C).", "structures": "Shapes, conformers and spins were searched with the learned potential OrbMol-v2. The lowest few of each spin were then relaxed in PBE0-D3(BJ), which also gave the harmonic vibrations. That used x2c-TZVPPall on C and H, and the energies' basis on other atoms.", "energies": "Single points on those structures, each with a search for lower electronic states, in x2c-TZVPPall (quadruple zeta from K on) with added diffuse functions, and with no counterpoise correction. Open shells are unrestricted, and so is a singlet where that lowers it. Each species has the spin that is lowest in ωB97M-V, which is the main method. ωB97M(2) is a double hybrid.", "CCSD(T)": "On restricted Hartree–Fock orbitals, in x2c-TZVPPall, plus MP2's change on going to x2c-QZVPPall with added diffuse functions. Hf to Hg instead have cc-pwCVTZ-PP and cc-pwCVQZ-PP, with core potentials. The valence is correlated, with any shells just under it, and the rest is frozen. It isn't extrapolated to a complete basis.", "thermal_terms": "An ideal gas at 1 bar, of rigid rotors with PBE0-D3(BJ)'s unscaled harmonic vibrations. The entropy of modes under about 100 cm⁻¹ is damped by Grimme's formula. Only one conformer counts, so entropies and free energies of floppy molecules are rough. All the methods share these terms, and the spin–orbit shift.", "charges_and_bond_orders": "Intrinsic charges and spin populations come from the DFT code's own form of intrinsic atomic orbitals, and bond orders are Wiberg–Mayer indices in similar orbitals.", "spin_orbit_coupling": "Only degenerate radicals' first-order lowering is counted, from their PBE0 orbitals, or for a free atom from the DFT code's built-in PBE atom."}, "check_against_measurements": "This reaction counts as unchecked, as the check had too few cases like it. On 36 measured main-group bond enthalpies (nearly all to H, halogens or alkyls, and none of them to Ga or In), ωB97M-V is off by a mean of 10 kJ/mol (3.1%), and passes the marks that were set beforehand.", "check_of_the_search": "Of 139 random reactions that were searched again, with 2.5 times the effort and other random starts, 0 of 263 species and 2 of 32 saddles came out over 4 kJ/mol lower. The largest fall in a barrier was 41 kJ/mol (13%). The reaction enthalpies moved by a mean of 0.1 kJ/mol (0.04%). That leaves out 1 whose repeat hadn't ended.", "products_less_reactants": {"enthalpy_at_298_K_kJ_per_mol": {"ωB97M-V": 282.4, "PBE0-D3(BJ)": 270.8, "r²SCAN-D4": 265.0, "ωB97M(2)": 295.2, "CCSD(T)": 297.3}, "agreement": "The 5 values agree on its sign. They span 32 kJ/mol, or 11% of ωB97M-V's.", "its_parts_kJ_per_mol": {"ωB97M-V electronic energy": 291.9, "spin–orbit shift": 0.0, "PBE0-D3(BJ) zero-point energy": -9.5, "heating to 298 K": 0.0}, "PBE0-D3(BJ)_entropy_at_298_K_J_per_mol_K": 175, "ωB97M-V_Gibbs_energy_at_1_bar_kJ_per_mol": {"298 K": 230, "500 K": 192, "700 K": 154}, "D3(BJ)_dispersion's_part_of_PBE0's_value_kJ_per_mol": 10.4}, "the_broken_bond_in_PBE0-D3(BJ)": {"ligand": "OPh", "distances_Å": {"Ga–O": 1.763}, "bond_order": 0.81, "relaxed_force_constant_N_per_m": 376, "ligand's_intrinsic_charge_e": -0.42, "ligand's_Bader_charge_e": -0.62, "electronic_energy_to_part_the_unrelaxed_fragments_kJ_per_mol": 313, "their_relaxation_afterwards_kJ_per_mol": {"the rest": -4, "the ligand": -30}}, "ceilings_on_the_rate": {"method": "A rough ceiling, as no path was searched: the equilibrium constant, times the rate at which the two products would rejoin if every collision of hard spheres 5 Å across did so, and at most kT/h. A barrier to rejoining, a change of spin or the need to line up makes the real rate lower, perhaps by powers of ten. It's the forward rate alone, in the high-pressure limit, so a small molecule at a reactor's pressure can be far slower, and a surface far faster. The rates aren't checked against measurements, and an error of 10 kJ/mol changes one 8-fold at 300 °C. The methods share their entropies, whose error can be tenfold too, and isn't in the spread.", "200 °C": {"log10_of_the_rate_per_s": {"ωB97M-V": -12.1, "PBE0-D3(BJ)": -10.8, "r²SCAN-D4": -10.1, "ωB97M(2)": -13.5, "CCSD(T)": -13.7}, "spread_across_methods_in_powers_of_ten": 3.6, "in_ωB97M-V": {"set_by": "the products' parting", "ΔH_kJ_per_mol": 281, "log10_of_the_prefactor_of_exp(−ΔH/RT)_per_s": 18.9}}, "300 °C": {"log10_of_the_rate_per_s": {"ωB97M-V": -6.6, "PBE0-D3(BJ)": -5.5, "r²SCAN-D4": -5.0, "ωB97M(2)": -7.8, "CCSD(T)": -7.9}, "spread_across_methods_in_powers_of_ten": 2.9, "in_ωB97M-V": {"set_by": "the products' parting", "ΔH_kJ_per_mol": 279, "log10_of_the_prefactor_of_exp(−ΔH/RT)_per_s": 18.9}}, "400 °C": {"log10_of_the_rate_per_s": {"ωB97M-V": -2.7, "PBE0-D3(BJ)": -1.8, "r²SCAN-D4": -1.4, "ωB97M(2)": -3.7, "CCSD(T)": -3.9}, "spread_across_methods_in_powers_of_ten": 2.5, "in_ωB97M-V": {"set_by": "the products' parting", "ΔH_kJ_per_mol": 278, "log10_of_the_prefactor_of_exp(−ΔH/RT)_per_s": 18.8}}}, "species": [{"species": "GaCl2(OPh)", "name": "dichloro(phenoxo)gallium", "formula": "C6H5Cl2GaO", "spin": "singlet", "starts_relaxed": {"by the learned potential": 32, "by DFT, until clearly higher": 2}, "in_PBE0-D3(BJ)": {"bonds_to_the_centre": [{"ligand": "Cl", "count": 2, "distances_Å": {"Ga–Cl": 2.099}, "bond_order": 1.02, "relaxed_force_constant_N_per_m": 274, "ligand's_intrinsic_charge_e": -0.28}, {"ligand": "OPh", "count": 1, "distances_Å": {"Ga–O": 1.763}, "bond_order": 0.81, "relaxed_force_constant_N_per_m": 376, "ligand's_intrinsic_charge_e": -0.42}], "angles_degrees": {"Cl–Ga–Cl": [122], "Cl–Ga–O": [116, 122]}, "centre's_charge_e": {"intrinsic": 0.99, "Bader": 1.71}, "dipole_moment_D": 1.01, "highest_filled_level_eV": -6.9, "orbital_gap_eV": 5.06, "zero_point_energy_kJ_per_mol": 256.1, "entropy_at_298_K_J_per_mol_K": 437, "strongest_harmonic_infrared_bands_[cm⁻¹,km/mol]": [[469, 95], [893, 102], [1282, 285], [1533, 129], [1662, 75]], "atoms_Å": "Ga 0.000 0.000 0.000; Cl 1.339 1.245 -1.031; Cl 0.667 -1.457 1.365; C -2.746 -1.889 0.039; C -3.806 -2.619 0.552; C -4.841 -1.981 1.219; C -4.809 -0.601 1.367; C -3.752 0.137 0.862; C -2.716 -0.509 0.196; O -1.714 0.251 -0.331; H -1.941 -2.387 -0.490; H -3.822 -3.694 0.426; H -5.667 -2.554 1.619; H -5.613 -0.092 1.884; H -3.715 1.213 0.969"}}, {"species": "GaCl2", "name": "gallium dichloride", "formula": "Cl2Ga", "spin": "doublet", "⟨S²⟩_in_ωB97M-V": 0.754, "starts_relaxed": {"by the learned potential": 8, "by DFT, until clearly higher": 3}, "in_PBE0-D3(BJ)": {"bonds_to_the_centre": [{"ligand": "Cl", "count": 2, "distances_Å": {"Ga–Cl": 2.154}, "bond_order": 1.04, "relaxed_force_constant_N_per_m": 208, "ligand's_intrinsic_charge_e": -0.29}], "angles_degrees": {"Cl–Ga–Cl": [119]}, "centre's_charge_e": {"intrinsic": 0.58, "Bader": 1.1}, "centre's_intrinsic_spin_population": 0.69, "dipole_moment_D": 1.74, "highest_filled_level_eV": -7.15, "orbital_gap_eV": 2.98, "zero_point_energy_kJ_per_mol": 5.3, "entropy_at_298_K_J_per_mol_K": 302, "strongest_harmonic_infrared_bands_[cm⁻¹,km/mol]": [[113, 4], [363, 22], [412, 102]], "atoms_Å": "Ga 0.000 0.000 0.000; Cl -2.016 -0.518 0.554; Cl 1.107 -1.304 -1.309"}}, {"species": "OPh", "name": "phenoxyl radical", "formula": "C6H5O", "smiles": "[O]c1ccccc1", "spin": "doublet", "⟨S²⟩_in_ωB97M-V": 0.799}], "run_times": ["search over shapes, conformers and spins, with the learned potential OrbMol-v2, 3 runs (3 to 15 atoms): 12 to 62 s each on 4 vCPUs (AMD EPYC).", "PBE0-D3(BJ) relaxations and vibrations, in the DFT code (15 atoms): 312 s on 8 vCPUs (AMD EPYC).", "single points in four functionals, with PBE0's charges and bond orders, in the DFT code (15 atoms): 160 s on 8 vCPUs (AMD EPYC).", "PBE0-D3(BJ) relaxations and vibrations, in the DFT code, 2 runs (3 to 12 atoms): 71 to 124 s each on 4 vCPUs (AMD EPYC).", "single points in four functionals, with PBE0's charges and bond orders, in the DFT code, 2 runs (3 to 12 atoms): 21 to 112 s each on 4 vCPUs (AMD EPYC).", "CCSD(T) in a triple-zeta basis, and MP2 in a quadruple-zeta one, in the DFT code, 2 runs (12 to 15 atoms): 214 to 616 s each on 16 vCPUs (AMD EPYC).", "CCSD(T) in a triple-zeta basis, and MP2 in a quadruple-zeta one, in the DFT code (3 atoms): 15 s on 4 vCPUs (AMD EPYC).", "PBE0-D3(BJ) single points of the two unrelaxed fragments, in the DFT code (12 atoms): 13 s on 4 vCPUs (AMD EPYC)."]}